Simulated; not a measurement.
{"formula": "HfRu6Ga5", "space_group": "Cmmm", "property": "relaxed structure and formation energy", "method": {"name": "r²SCAN", "program": "dft", "known_error": "On alloys and other crystals with few anions or none in our tests, it missed measured formation enthalpies by 0.05 eV per atom and volumes by 1.5% on average. Its competing phases and elements may have used any of our builds. Put on one zero, their energies agreed within 0.13 meV per atom in nine of ten, but about one magnetic run in fifty ended in another state."}, "notes": ["A learned potential took the relaxation's first steps, and DFT finished it. No distortion of lower symmetry was looked for, except any that an order of spins or orbitals brings, so the crystal may be unstable against one.", "The values with spin–orbit coupling rest on a further run, with no atom moved. All the others leave it out.", "The hull is built from a list of measured and predicted phases of these elements, in the same method. Most of those were relaxed by a learned potential and then loosely by DFT, which in a few left the potential's cell as it was.", "In our tests the cohesive energies of 22 transition metals missed by 0.4 eV per atom on average, and a compound carries its elements' errors in proportion.", "The states at the Fermi level are averaged over about 0.1 eV.", "A label such as Ru1 counts that element's sites, in the structure's order.", "The formation energy is relative to hcp Hf, hcp Ru and α-Ga.", "Our list of phases has no other structure of this formula, so none was compared."], "structure": {"cell": {"a": 4.307, "b": 12.852, "c": 6.085}, "sites": [["Hf", "2a", 0, 0, 0], ["Ru", "4l", 0, 0.5, 0.265], ["Ru", "8n", 0, 0.173, 0.2536], ["Ga", "2d", 0, 0, 0.5], ["Ga", "4i", 0, 0.3379, 0], ["Ga", "4j", 0, 0.3348, 0.5]], "relaxed_in": "r²SCAN", "before_relaxation": {"source": "a calculated one from the Alexandria database", "space_group": "Cmmm", "cell": {"a": 4.35, "b": 12.989, "c": 6.129}, "sites": [["Hf", "2a", 0, 0, 0], ["Ru", "4l", 0, 0.5, 0.2643], ["Ru", "8n", 0, 0.173, 0.2537], ["Ga", "2d", 0, 0, 0.5], ["Ga", "4i", 0, 0.3384, 0], ["Ga", "4j", 0, 0.3351, 0.5]]}}, "values": {"formation_energy_eV_per_atom": -0.462, "energy_above_hull_meV_per_atom": 0, "cohesive_energy_eV_per_atom": 5.32, "band_gap_eV": 0.0, "states_at_fermi_level_per_eV_per_atom": 0.78, "unenhanced_sommerfeld_coefficient_mJ_per_K2_per_mol_of_atoms": 1.83, "density_g_per_cm3": 11.18, "volume_Å3_per_atom": 14.03, "magnetic_order": "none", "formation_energy_with_spin_orbit_eV_per_atom": -0.463, "band_gap_with_spin_orbit_eV": 0.0, "states_at_fermi_level_with_spin_orbit_per_eV_per_atom": 0.77, "dimensions_of_bonding": 3, "is_polar": false, "nearest_neighbours_Å": {"Ru–Ga": 2.56, "Hf–Ru": 2.69}, "neighbours": {"Hf": "8 Ru (4 at 2.69 and 4 at 2.71 Å) and 6 Ga (4 at 3.00 and 2 at 3.04 Å)", "Ru1": "6 Ga (2 at 2.56, 2 at 2.58 and 2 at 2.63 Å), 2 Hf at 2.69 Å and 5 Ru (1 at 2.86 and 4 at 3.10 Å)", "Ru2": "7 Ga at 2.56 to 2.68 Å, 1 Hf at 2.71 Å and 6 Ru at 2.93 to 3.10 Å", "Ga1": "8 Ru (4 at 2.58 and 4 at 2.68 Å), 4 Ga at 3.02 Å and 2 Hf at 3.04 Å", "Ga2": "8 Ru (2 at 2.62, 2 at 2.63 and 4 at 2.65 Å), 2 Hf at 3.00 Å and 4 Ga (2 at 3.04 and 2 at 3.12 Å)", "Ga3": "8 Ru (4 at 2.56 and 4 at 2.63 Å) and 6 Ga (2 at 3.02, 2 at 3.04 and 2 at 3.06 Å)"}, "lowest_mixture_of_other_formulas": [{"formula": "HfRu3Ga2", "space_group": "P-3m1", "share_of_atoms": 0.5, "formation_energy_eV_per_atom": -0.582, "structure_is_from": "Alexandria"}, {"formula": "RuGa2", "space_group": "Fddd", "share_of_atoms": 0.375, "formation_energy_eV_per_atom": -0.439, "structure_is_from": "the Materials Project"}, {"formula": "Ru", "share_of_atoms": 0.125}], "energy_above_that_mixture_meV_per_atom": -7}, "notes_on_the_results": {"notes": ["The relaxed crystal is itself among the listed phases, one from Alexandria.", "Weak moments appear on a coarse mesh of k-points, but not on the finest."]}, "run_times": {"relaxation_and_ground_state": ["The learned potential PET-MAD, first guess at the structure, which DFT may not use (12 atoms): 17 s on 4 vCPUs (AMD EPYC).", "r²SCAN single point, 6 runs (12 atoms): from 11 s (192 k-points, light settings) to 30 s (192 k-points, spin-polarised, light settings) on 4 vCPUs (AMD EPYC), summing to 2.3 min.", "r²SCAN single point, 6 runs: from 9 s (12 atoms, 540 k-points) to 34 s (12 atoms, 540 k-points, spin-polarised) on 16 vCPUs (AMD EPYC), summing to 2.3 min.", "r²SCAN relaxation, 2 runs (12 atoms): 22 s (540 k-points, 4 steps) and 25 s (216 k-points, spin-polarised, 5 steps) on 16 vCPUs (AMD EPYC).", "r²SCAN single point with band energies (12 atoms, 270 k-points, bands at 238 k-points): 17 s on 16 vCPUs (AMD EPYC).", "r²SCAN single point with density of states (12 atoms, 144 k-points, 1,152-point k-mesh for the density of states): 16 s on 16 vCPUs (AMD EPYC).", "r²SCAN+SOC single point with density of states (12 atoms, 144 k-points, 1,152-point k-mesh for the density of states): 42 s on 16 vCPUs (AMD EPYC).", "Together these used 79 vCPU-minutes."]}}